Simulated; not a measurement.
{"formula": "C4H10CaN2O5", "space_group": "P-1", "property": "dielectric response", "method": {"name": "r²SCAN perturbation theory for the field, and r²SCAN+rVV10 finite displacements for the vibrations, at 0 K", "program": "dft"}, "notes": ["Harmonic stretches of bonds to H lie several per cent above the real ones.", "Any group that turns in the real crystal, and would add to the static permittivity, is held here in one orientation.", "The indices and the reflectance, at normal incidence, hold well below the gap and above the vibrations, and the polarisability is by Clausius and Mossotti's relation. A single permittivity is a mean over directions, and the single index and the reflectance follow from the mean electronic permittivity. The principal indices are listed lowest first, and the birefringence is their spread.", "Tensors have x along a and y in the plane of a and b, and a Born tensor is that of the atom at its site's listed position, with a row for each direction of the field. An element's sites are numbered in the structure's order.", "The listed frequencies are harmonic, at Γ and transverse, with each degenerate set given once. Stability away from Γ wasn't calculated.", "The remaining notes are on the crystal's structure and ground state.", "The gap in r²SCAN+rVV10 is typically 20 to 30% too narrow, by our tests."], "structure": {"cell": {"a": 6.417, "b": 7.662, "c": 8.013, "alpha": 79.03, "beta": 80.83, "gamma": 72.04}, "sites": [["Ca", "2i", 0.1861, 0.1227, 0.0542], ["C", "2i", 0.015, 0.815, 0.3429], ["C", "2i", 0.2055, 0.8171, 0.4339], ["C", "2i", 0.3928, 0.7367, 0.8728], ["C", "2i", 0.4149, 0.3907, 0.225], ["O", "2i", -0.0034, 0.1083, 0.8104], ["O", "2i", 0.1173, 0.2693, 0.5716], ["O", "2i", 0.208, 0.7055, 0.8827], ["O", "2i", 0.2614, 0.3533, 0.8231], ["O", "2i", 0.4274, 0.8649, 0.9315], ["N", "2i", 0.1971, 0.3823, 0.2026], ["N", "2i", 0.3203, 0.951, 0.3446], ["H", "2i", 0.1195, 0.5019, 0.1305], ["H", "2i", 0.1084, 0.3767, 0.3199], ["H", "2i", 0.1426, 0.839, 0.5657], ["H", "2i", 0.2089, 0.343, 0.7166], ["H", "2i", 0.24, 0.4845, 0.8299], ["H", "2i", 0.3159, 0.6751, 0.4431], ["H", "2i", 0.3104, 0.0477, 0.4187], ["H", "2i", 0.4302, 0.5317, 0.1921], ["H", "2i", 0.4426, 0.3471, 0.3601], ["H", "2i", 0.4817, 0.8878, 0.3123]], "relaxed_in": "r²SCAN+rVV10", "starting_structure": "a measured one from the Crystallography Open Database"}, "values": {"static_permittivity": 4.88, "electronic_permittivity": 2.56, "ionic_permittivity": 2.33, "refractive_index": 1.6, "principal_refractive_indices": [1.552, 1.586, 1.655], "birefringence": 0.103, "reflectance_below_the_gap": 0.053, "electronic_polarisability_Å3_per_formula_unit": 14.9, "static_permittivity_tensor": [[4.99, 0.51, 0.08], [0.51, 4.83, 0.03], [0.08, 0.03, 4.82]], "electronic_permittivity_tensor": [[2.67, 0.14, -0.01], [0.14, 2.49, 0.02], [-0.01, 0.02, 2.51]], "born_charges_e": [{"site": "Ca", "mean": 2.46, "tensor": [[2.44, 0.1, 0.02], [0.14, 2.43, -0.1], [0.04, -0.05, 2.51]]}, {"site": "C1", "mean": 1.57, "tensor": [[1.78, 0.56, -0.34], [0.48, 0.64, -0.74], [-0.24, -0.75, 2.3]]}, {"site": "C2", "mean": 0.24, "tensor": [[0.23, 0.33, -0.35], [0.23, 0.41, -0.04], [-0.33, -0.04, 0.08]]}, {"site": "C3", "mean": 1.64, "tensor": [[2.52, 0.72, -0.03], [0.79, 1.71, 0.68], [-0.01, 0.7, 0.69]]}, {"site": "C4", "mean": 0.22, "tensor": [[0.66, -0.01, 0.17], [0.04, -0.02, -0.22], [0.03, -0.21, 0.04]]}, {"site": "O1", "mean": -1.41, "tensor": [[-1.05, -0.2, 0.11], [-0.12, -0.92, 0.52], [-0.21, 0.45, -2.27]]}, {"site": "O2", "mean": -1.45, "tensor": [[-1.74, -0.57, 0.23], [-0.58, -1.02, 0.08], [0.52, 0.23, -1.59]]}, {"site": "O3", "mean": -1.52, "tensor": [[-2.45, -0.17, 0.17], [-0.48, -1.27, -0.08], [0.03, -0.12, -0.83]]}, {"site": "O4", "mean": -1.29, "tensor": [[-1.32, -0.36, -0.24], [-0.35, -1.42, -0.3], [-0.12, -0.19, -1.14]]}, {"site": "O5", "mean": -1.45, "tensor": [[-1.49, -0.7, -0.22], [-0.43, -1.94, -0.6], [-0.09, -0.56, -0.93]]}, {"site": "N1", "mean": -0.83, "tensor": [[-1.04, -0.13, -0.07], [-0.06, -0.73, -0.05], [0.06, -0.09, -0.72]]}, {"site": "N2", "mean": -0.76, "tensor": [[-0.76, -0.14, 0.08], [-0.09, -0.7, 0.2], [-0.03, 0.13, -0.83]]}, {"site": "H1", "mean": 0.28, "tensor": [[0.28, 0.02, -0.01], [-0.04, 0.25, 0], [0.02, 0.07, 0.31]]}, {"site": "H2", "mean": 0.36, "tensor": [[0.18, 0.13, -0.1], [0.06, 0.33, -0.1], [-0.09, -0.16, 0.59]]}, {"site": "H3", "mean": 0.01, "tensor": [[0.01, -0.08, 0.1], [-0.06, 0.05, -0.02], [0.09, -0.1, -0.04]]}, {"site": "H4", "mean": 0.68, "tensor": [[0.79, 0.28, 0.52], [0.3, 0.55, 0.49], [0.33, 0.34, 0.71]]}, {"site": "H5", "mean": 0.63, "tensor": [[0.53, 0.41, 0.06], [0.25, 1.06, 0.15], [0.02, 0.14, 0.3]]}, {"site": "H6", "mean": 0.01, "tensor": [[0, -0.01, 0.04], [0.04, -0.11, 0.04], [0, 0.1, 0.13]]}, {"site": "H7", "mean": 0.27, "tensor": [[0.17, -0.1, -0.03], [-0.09, 0.36, -0.02], [-0.02, 0.07, 0.29]]}, {"site": "H8", "mean": 0.02, "tensor": [[-0.01, -0.04, 0.02], [0.01, -0.03, 0.07], [0.02, 0.01, 0.11]]}, {"site": "H9", "mean": 0.03, "tensor": [[0.03, 0.03, -0.09], [0.03, 0.1, 0], [-0.01, 0.02, -0.04]]}, {"site": "H10", "mean": 0.29, "tensor": [[0.24, -0.06, -0.04], [-0.06, 0.28, 0.04], [0, 0.02, 0.36]]}], "infrared_active_frequencies_cm-1": [61, 114, 120, 133, 139, 157, 162, 172, 178, 196, 209, 211, 232, 241, 285, 303, 313, 372, 384, 402, 495, 539, 540, 571, 575, 696, 715, 754, 828, 880, 911, 925, 936, 946, 963, 1043, 1108, 1144, 1193, 1222, 1332, 1347, 1357, 1377, 1412, 1419, 1450, 1459, 1561, 1572, 1621, 1644, 1661, 3010, 3013, 3056, 3067, 3189, 3357, 3413, 3467, 3524, 3556], "permittivity_that_each_adds": [0.12, 0.02, 0.03, 0.1, 0.13, 0.09, 0.14, 0.04, 0.08, 0.08, 0.3, 0.06, 0.22, 0.14, 0.13, 0.02, 0.02, 0.02, 0.02, 0.07, 0.08, 0.01, 0.01, 0.0, 0.01, 0.05, 0.01, 0.03, 0.05, 0.01, 0.0, 0.0, 0.01, 0.01, 0.0, 0.02, 0.0, 0.0, 0.0, 0.0, 0.01, 0.01, 0.0, 0.0, 0.01, 0.01, 0.0, 0.0, 0.03, 0.05, 0.01, 0.0, 0.0, 0.0, 0.0, 0.0, 0.0, 0.02, 0.01, 0.0, 0.0, 0.0, 0.0], "other_optical_frequencies_cm-1": [59, 85, 102, 111, 127, 134, 139, 154, 160, 173, 177, 187, 195, 203, 209, 231, 241, 266, 282, 317, 371, 394, 398, 501, 532, 541, 566, 569, 702, 715, 763, 832, 880, 915, 932, 948, 959, 962, 1052, 1111, 1149, 1190, 1221, 1332, 1349, 1359, 1385, 1411, 1415, 1457, 1462, 1577, 1598, 1602, 1640, 1666, 3009, 3013, 3060, 3068, 3192, 3351, 3413, 3465, 3523, 3554], "highest_polar_longitudinal_frequency_cm-1": 3559}, "ground_state": {"method": "r²SCAN+rVV10", "program": "dft", "energy_above_hull_meV_per_atom": 86, "magnetic_order": "none"}, "notes_on_the_results": {"notes": ["Of the 2.33 that the ions add to the mean permittivity, 0.30 comes from the vibration at 209 cm⁻¹ (kinetic energy 64% O, 17% Ca and 10% C) and 0.22 from that at 232 cm⁻¹ (45% O, 25% Ca and 14% C). The lowest vibration that adds 0.1 or more is at 61 cm⁻¹ (61% O and 19% C), and adds 0.12. The polar vibrations' mean frequency, weighted by what each adds and taken over inverse squares, is 170 cm⁻¹.", "The lowest optical vibration's kinetic energy is 51% O, 20% C and 15% N, and the highest one's 92% H.", "The structure's symmetry forbids piezoelectricity.", "The remaining notes are on the crystal's structure and ground state.", "Its volume ends 7% smaller than in the measured structure from which it began. The calculation leaves out thermal and zero-point expansion."], "on_the_method": {"known_error": "In our tests against measurements, in r²SCAN, electronic permittivities of main-group and closed-shell compounds were typically 4% too high (65 crystals), and static ones under 20 were 4% off (85, mostly measured at room temperature), but no tested crystal was molecular or hydrogen-bonded."}}, "run_times": {"this_property": ["r²SCAN+rVV10 finite-difference Γ-point phonons with their ground state (44 atoms, 36 k-points): 21 min on 16 vCPUs (Intel Xeon).", "r²SCAN DFPT permittivity and Born charges with their ground state (44 atoms, 36 k-points, further k-points of its own for the field's response): 21 s on 16 vCPUs (AMD EPYC).", "Together these used 5.7 vCPU-hours."]}}